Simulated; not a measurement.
{"formula": "MgAl2Te4", "space_group": "I-4", "property": "phonon spectrum", "method": {"name": "harmonic phonons by finite displacements in r²SCAN+rVV10", "program": "The DFT code for the forces and phonopy 4.13 for the interpolation, with our own scripts for the force constants and sums", "known_error": "In our tests of r²SCAN on insulators without moments, the highest optical frequency at Γ, without any longitudinal shift, was typically 1.3% from the measured one (91 crystals) and the entropy at 298 K 1.2% (62), with nine in ten within about 6 and 4%, but one soft polar mode was 30% too low."}, "notes": ["The force constants are from frozen waves at 4 distinct wavevectors, on a superlattice that is at least 12 Å across.", "The LO–TO splitting is from Born charges and ε∞ found by perturbation theory with r²SCAN.", "The optical frequencies at Γ are without the shift of the longitudinal modes.", "The sums over the modes are given whether or not the crystal survives to each temperature, and leave out anharmonicity and thermal expansion.", "An instability between the calculated wavevectors could be missed, as could a weak one to a uniform strain.", "The Debye temperature is that of a Debye spectrum with the same mean frequency, and can lie far from the usual one, which rests on the sound waves.", "The dispersion's lines are in the reciprocal axes of the conventional cell, and run from Γ up to the wave that doubles the primitive cell. A point with * is interpolated, which is least sure for the lowest branches, and can make a real mode imaginary. At ζ = 0 the longitudinal modes have their shift for that direction.", "Wavevectors q are in the reciprocal axes of the conventional cell.", "The values leave out spin–orbit coupling.", "The remaining notes are on the crystal's structure and ground state.", "The gap in r²SCAN+rVV10 is typically 20 to 30% too narrow, by our tests.", "With spin–orbit coupling a gap in r²SCAN+rVV10 is usually too narrow, so it needn't be nearer the real one than the gap without."], "caution": "The crystal's structure or ground state is in some doubt; see the notes after the results.", "values": {"has_imaginary_modes": false, "highest_frequency_cm-1": 349, "optical_frequencies_at_gamma_cm-1": [61, 61, 86, 89, 89, 96, 98, 128, 146, 241, 241, 245, 269, 290, 290, 323, 323, 333], "highest_longitudinal_frequency_at_gamma_cm-1": 345, "frequencies_at_zone_boundary_cm-1": {"q = (1/2, 1/2, 0)": [38, 47, 47, 52, 58, 58, 79, 81, 98, 119, 135, 139, 240, 245, 252, 269, 304, 307, 321, 328, 341], "q = (1/2, 0, 1/2)": [39, 47, 56, 61, 69, 76, 78, 88, 98, 104, 121, 139, 241, 244, 247, 272, 287, 310, 317, 329, 343], "q = (0, 0, 1)": [51, 51, 60, 60, 64, 69, 69, 73, 78, 102, 130, 144, 240, 240, 248, 283, 283, 292, 343, 349, 349]}, "dispersion_cm-1": {"(ζ, 0, 0)": {"ζ = 0": [0, 0, 0, 61, 62, 86, 89, 89, 96, 98, 128, 146, 241, 245, 250, 269, 290, 303, 323, 333, 341], "ζ = 1/4*": [27, 31, 39, 58, 67, 76, 85, 91, 96, 99, 127, 144, 241, 244, 249, 268, 290, 305, 324, 327, 341], "ζ = 1/2*": [43, 46, 54, 60, 65, 78, 82, 90, 93, 103, 124, 138, 242, 244, 246, 272, 288, 310, 316, 329, 343], "ζ = 3/4*": [47, 52, 58, 62, 67, 72, 73, 78, 85, 106, 129, 138, 242, 243, 246, 279, 285, 299, 330, 341, 348], "ζ = 1": [51, 51, 60, 60, 64, 69, 69, 73, 78, 102, 130, 144, 240, 240, 248, 283, 283, 292, 343, 349, 349]}, "(ζ, ζ, 0)": {"ζ = 0": [0, 0, 0, 61, 62, 86, 89, 89, 96, 98, 128, 146, 241, 245, 250, 269, 290, 303, 323, 333, 341], "ζ = 1/8*": [18, 23, 31, 61, 63, 78, 86, 91, 96, 99, 128, 145, 240, 245, 250, 268, 291, 305, 325, 330, 339], "ζ = 1/4*": [32, 44, 51, 59, 59, 70, 79, 87, 96, 104, 130, 143, 240, 246, 249, 268, 293, 309, 322, 330, 336], "ζ = 3/8*": [40, 48, 50, 54, 60, 64, 69, 86, 97, 113, 134, 140, 240, 246, 250, 269, 298, 312, 319, 330, 338], "ζ = 1/2": [38, 47, 47, 52, 58, 58, 79, 81, 98, 119, 135, 139, 240, 245, 252, 269, 304, 307, 321, 328, 341]}, "(0, 0, ζ)": {"ζ = 0": [0, 0, 0, 61, 61, 86, 89, 89, 97, 98, 128, 146, 241, 241, 251, 290, 290, 292, 323, 323, 345], "ζ = 1/4*": [16, 16, 25, 61, 61, 83, 86, 86, 92, 101, 130, 145, 241, 241, 251, 288, 288, 292, 328, 328, 345], "ζ = 1/2*": [32, 32, 47, 62, 62, 75, 80, 80, 85, 103, 132, 143, 240, 240, 250, 286, 286, 292, 337, 337, 344], "ζ = 3/4*": [44, 44, 61, 61, 63, 70, 73, 73, 80, 103, 131, 143, 240, 240, 249, 284, 284, 292, 343, 346, 346], "ζ = 1": [51, 51, 60, 60, 64, 69, 69, 73, 78, 102, 130, 144, 240, 240, 248, 283, 283, 292, 343, 349, 349]}}, "density_of_states": {"bin_width_cm-1": 20, "percent_of_modes": [0, 4, 14, 16, 10, 4, 8, 2, 0, 0, 0, 0, 14, 4, 5, 7, 8, 4]}, "mean_frequency_cm-1": 169, "mean_frequency_by_element_cm-1": {"Mg": 226, "Al": 281, "Te": 100}, "debye_temperature_of_the_mean_frequency_K": 325, "widest_gap_cm-1": 94, "branch_groups": [{"branches": 12, "range_cm-1": [0, 146], "kinetic_energy_percent": {"Te": 91}}, {"branches": 3, "range_cm-1": [240, 252], "kinetic_energy_percent": {"Mg": 80, "Te": 15}}, {"branches": 6, "range_cm-1": [268, 349], "kinetic_energy_percent": {"Al": 85, "Te": 11}}], "zero_point_energy_meV_per_atom": 31.5, "vibrational_free_energy_meV_per_atom": {"50 K": 30, "100 K": 25, "200 K": 2, "298 K": -32, "600 K": -177, "1000 K": -429}, "vibrational_entropy_J_per_K_mol_atoms": {"50 K": 6.5, "100 K": 15.2, "200 K": 28.2, "298 K": 37.2, "600 K": 53.9, "1000 K": 66.5}, "isochoric_heat_capacity_J_per_K_mol_atoms": {"50 K": 9.6, "100 K": 15.7, "200 K": 21.4, "298 K": 23.2, "600 K": 24.5, "1000 K": 24.8}, "isochoric_specific_heat_at_298_K_J_per_g_K": 0.275, "mean_on_site_force_constant_N_per_m": {"Mg": 79, "Al": 137, "Te": 107}, "rms_displacement_along_one_axis_at_298_K_Å": {"Mg": 0.132, "Al": 0.117, "Te": 0.117}, "rms_displacement_along_one_axis_at_0_K_Å": {"Mg": 0.063, "Al": 0.055, "Te": 0.042}, "rms_displacement_by_axis_at_298_K_Å": {"Mg": {"c": 0.14, "perpendicular to c": 0.128}, "Al": {"c": 0.112, "perpendicular to c": 0.119}, "Te": {"c": 0.117, "perpendicular to c": 0.117}}}, "structure": {"cell": {"a": 6.194, "c": 11.756}, "sites": [["Mg", "2a", 0, 0, 0], ["Al", "2b", 0, 0, 0.5], ["Al", "2c", 0, 0.5, 0.25], ["Te", "8g", 0.23, 0.2462, 0.6359]], "relaxed_in": "r²SCAN+rVV10", "starting_structure": "a calculated one, made by putting other elements into a structure from the Materials Project or the Crystallography Open Database and relaxing it with the learned potential PET-OMat"}, "ground_state": {"method": "r²SCAN+rVV10", "program": "dft", "energy_above_hull_meV_per_atom": 0, "magnetic_order": "none"}, "notes_on_the_results": {"notes": ["The zone's boundary is listed only where a wave doubles the cell. The softest mode there has 85% of its kinetic energy on Te.", "The remaining notes are on the crystal's structure and ground state.", "Learned potentials relaxed some other structures of this formula and put them higher, and DFT didn't calculate them, so one may still be lower."]}, "run_times": {"this_property": ["r²SCAN+rVV10 single point, 13 runs (7 atoms, 128 k-points): 13 to 27 s each on 4 vCPUs (AMD EPYC), summing to 4.8 min.", "r²SCAN+rVV10 single point, 38 runs (14 atoms, 64 k-points): 13 to 19 s each on 16 vCPUs (AMD EPYC), summing to 10 min.", "r²SCAN DFPT permittivity and Born charges with their ground state (7 atoms, 75 k-points, further k-points of its own for the field's response): 19 s on 16 vCPUs (AMD EPYC).", "phonopy, phonon spectrum and thermal properties from given force constants (7 atoms): 2 s on 4 vCPUs (AMD EPYC).", "phonopy, phonon density of states from given force constants (7 atoms): 2 s on 4 vCPUs (AMD EPYC).", "phonopy, phonon dispersion from given force constants (7 atoms): 2 s on 4 vCPUs (AMD EPYC).", "Together these used 3.1 vCPU-hours."]}}